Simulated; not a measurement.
{"formula": "BaCu2S2", "space_group": "Fddd", "property": "refractive index and optical absorption", "method": {"name": "r²SCAN by independent particles, moved to HSE06's gap, without excitons, local fields, phonons or spin–orbit coupling", "program": "dft", "known_error": "In our tests on 54 crystals with direct gaps over 1.2 eV, it missed the refractive index measured below the gap by 3% on average, while Abbe numbers were about a quarter too high, and absorption near the edge was often only half the measured."}, "notes": ["The onsets share the error of HSE06's gap. In our tests on 80 compounds of Cu or Ag, HSE06 missed the measured gap by 0.35 eV on average, and was usually too narrow.", "The remaining notes are on the crystal's structure and ground state.", "r²SCAN puts Cu's and Ag's filled d levels too high, so such a compound's gap is typically 0.6 to 1.1 eV too narrow, and can close."], "caution": "Some of these results are doubtful; see the notes after them.", "values": {"refractive_index_at_long_wavelengths": 2.71, "electronic_permittivity": 7.36, "refractive_index_at_589_nm": 3.13, "refractive_index_at_589_nm_by_polarisation": {"along a": 3.04, "along b": 2.99, "along c": 3.35}, "birefringence_at_long_wavelengths": 0.186, "birefringence_at_589_nm": 0.356, "abbe_number": null, "onset_of_direct_absorption_at_1_per_μm_eV": 2.17, "onset_above_band_gap_eV": 0.11, "onset_of_direct_absorption_at_10_per_μm_eV": 2.63, "direct_absorption_at_589_nm_per_μm": 0.36, "efficiency_of_an_ideal_solar_cell_0.5_μm_thick_by_direct_absorption_percent": 18.7}, "structure": {"origin_choice": 2, "cell": {"a": 7.398, "b": 10.377, "c": 10.433}, "sites": [["Ba", "8a", 0.125, 0.125, 0.125], ["Cu", "16f", 0.125, 0.5041, 0.125], ["S", "16g", 0.125, 0.125, 0.429]], "relaxed_in": "r²SCAN", "starting_structure": "a calculated one from the Alexandria database"}, "ground_state": {"method": "r²SCAN", "program": "dft", "energy_above_hull_meV_per_atom": 57, "magnetic_order": "none"}, "notes_on_the_results": {"notes": ["Every transition is moved up by 0.65 eV, which makes the least direct gap 2.07 eV, as in HSE06. That is also its band gap.", "The transition across r²SCAN's least direct gap, at Γ, is weak: its Kane energy 2|p|²/m is 0.86 eV, as a mean over polarisations (2.6 along a, 0.00 along b and 0.00 along c). The first transition at that point whose mean Kane energy is 1 eV or more lies 0.34 eV higher.", "Some polarisation reaches 1 per μm at 2.10 eV, and at 2.20 eV all of them do, a spread of 0.10 eV. By axis, it is first reached at 2.10 eV along a, 2.20 eV along b and 2.20 eV along c.", "Up to 9 eV, the mean ε₂, smoothed by 0.1 eV, has peaks of 6.3 at 3.1 eV, 7.4 at 4.0 eV and 7.0 at 7.8 eV.", "Light of 589 nm lies above the direct gap, so the index there is the real part of a complex one, which we haven't tested and which can change fast with the wavelength. The mean index rises by 0.3405 from 656 to 486 nm, for an Abbe number of 6.3, which doesn't count, since the crystal absorbs at or near those wavelengths.", "Sunlight (AM1.5G) offers 13.1 mA/cm² above the band gap of 2.07 eV, of which a film 500 nm thick on a mirror, with no reflection at its front, absorbs 11.5. With only the radiative loss of a perfect absorber with that gap, a film's efficiency would be 18.7%.", "The remaining notes are on the crystal's structure and ground state.", "The crystal lies 57 meV per atom above another structure of this formula, one from our own calculations in space group P2_1/c.", "Another structure of this formula, a measured one (COD 1521193) in space group Pnma, lies 47 meV per atom below the crystal."]}, "run_times": {"this_property": ["HSE06 single point with band energies (10 atoms, 105 k-points, bands at 4 k-points): 21 s on 16 vCPUs (AMD EPYC).", "r²SCAN single point with independent-particle optics (10 atoms, 105 k-points, 109 bands, k·p interpolation between the k-points): 45 s on 4 vCPUs (AMD EPYC).", "r²SCAN single point with independent-particle optics (10 atoms, 105 k-points, 1 k-point for the optics, 25 empty bands): 10 s on 4 vCPUs (AMD EPYC).", "Together these used 9.3 vCPU-minutes."]}}